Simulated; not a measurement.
{"formula": "SnTa2O6", "space_group": "C2/c", "property": "point defect", "of": {"defect": "Dy on Sn's site"}, "method": {"name": "HSE06 supercell at one k-point, with the atoms held where r²SCAN left them after a search in PBEsol, and corrected for its size, with the 4f electrons of Dy held in the core, as many as Dy³⁺ has", "program": "VASP 6.6.1, with our DFT code for the band gap and the permittivities, and pydefect 0.10.1 for the correction", "known_error": "This sort of defect wasn't checked systematically, but donors' levels deeper than 0.1 eV were 0.3 eV from measured ones on average, and anion vacancies' 0.5 eV; any level at which the 4f shell of Dy gains or loses an electron is missing, and so is any charge that needs one."}, "notes": ["Charges from +1 to −1 were calculated, in a supercell of 72 atoms whose images lie 10.4 Å apart. There, at one mean-value k-point, away from Γ, VASP relaxed seven defect structures with PBEsol, and then, with r²SCAN, the best at each charge that the defect held. A relaxation stops, often at its first step in the second functional, once it is predicted to gain under 4 meV more in the first or 8 meV in the second, and that gain is counted. One that runs out of steps may have up to 50 meV left. The size correction (after Kumagai and Oba) uses a static permittivity of 21 to 123 by axis.", "Only the nearest neighbours are listed, so longer bonds may be left out.", "In such a compound of Ta, HSE06's gap may be too wide as well as too narrow, and the levels' depths err with it.", "The remaining notes are on the crystal's structure and ground state.", "The gap in r²SCAN is typically 20 to 30% too narrow, by our tests."], "caution": "Some of these results are doubtful; see the notes after them.", "structure": {"cell": {"a": 17.264, "b": 4.87, "c": 5.556, "beta": 91.38}, "sites": [["Sn", "4e", 0, 0.2289, 0.25], ["Ta", "8f", 0.1699, 0.2434, 0.6635], ["O", "8f", 0.073, 0.08, 0.5945], ["O", "8f", 0.1442, 0.4594, 0.928], ["O", "8f", 0.2188, 0.062, 0.3515]], "relaxed_in": "r²SCAN", "starting_structure": "a calculated one from the Materials Project"}, "values": {"host_band_gap_eV": 3.03, "stable_charges": null, "transition_levels": [{"charges": "+1/0", "above_valence_band_eV": null, "below_conduction_band_eV": null}]}, "ground_state": {"method": "r²SCAN", "program": "our DFT code", "energy_above_hull_meV_per_atom": 0, "magnetic_order": "none"}, "notes_on_the_results": {"notes": ["VASP then ran HSE06 on two of the defect's structures and on the perfect cell, with the atoms held. Those are the states that were stable in r²SCAN or might become so, and the hybrid hasn't tested any other charge. The valence-band top is the perfect cell's highest level, moved by r²SCAN's step from its k-point to the true top, and the gap of 3.0 eV is HSE06's by our DFT code. These values leave out spin–orbit coupling, which narrows the ground state's gap by 0.05 eV.", "The study in r²SCAN has these doubts. An electron traps itself beside it by 0.14 eV, and in the perfect crystal by perhaps 0.19 eV, so the defect hardly binds it, and the energy and levels at a charge of 0 aren't counted. The hybrid ran only on its structures, so a level beside a charge of 0 isn't settled here either.", "As the Fermi level rises through the gap, the defect's charge seems to go from +1 to 0. (+1/0) is shallow: no deeper state of its electron was found, and a hydrogen-like model with a calculated band mass of 1.8 free-electron masses binds it by roughly 0.013 eV. No negative state was found to be stable in the gap (but no starting structure put a second electron into the first one's distortion).", "Counting from the valence-band top, the study from r²SCAN's energies, in the same gap, has (+1/0) at 2.89 eV. That study's energy at a charge of 0 isn't plain r²SCAN's, whose self-interaction tends to spread a carrier. The trapped electron's energy is taken from its orbital, as calculated in the same structure without that carrier. Not all of that study's levels are settled.", "At a charge of +1, it has 4 O at 2.14 to 2.33 Å, where Sn had 4 O at 2.16 to 2.38 Å.", "At a charge of 0, HSE06 leaves a force of 1.4 eV/Å, net of any in the perfect cell, on an atom of a localised state that misses being stable by 0.04 eV, so that state might gain up to some tenths of an eV by relaxing.", "The 4f electrons of Dy are held in the core, so any band edge, level or trapping that they would bring is left out. At a charge of −1 the extra electrons spread widely from each of the search's usual starting structures that settled in PBEsol, whose conduction band lies too low. So three distorted starting structures were relaxed again at a k-point where that band lies 0.16 eV higher. None gave a settled structure with those electrons localised in the gap. A DX centre isn't ruled out.", "The remaining notes are on the crystal's structure and ground state.", "The crystal's relaxation began in space group Cc with 18 atoms in the primitive cell, and ended within 0.03 Å of the higher symmetry of space group C2/c."]}, "run_times": {"this_property": ["Our DFT code, r²SCAN single point (18 atoms, 36 k-points): 8 s on 4 vCPUs (AMD EPYC).", "Our DFT code, HSE06 single point with band energies (18 atoms, 36 k-points, bands at 3 k-points): 67 s on 16 vCPUs (AMD EPYC).", "Our DFT code, r²SCAN single point with band energies (18 atoms, 100 k-points, bands at 4 k-points): 13 s on 4 vCPUs (AMD EPYC).", "Our DFT code, r²SCAN DFPT Γ-point phonons, permittivity and Born charges with their ground state (18 atoms, 72 k-points, further k-points of its own for the field's response): 49 s on 16 vCPUs (AMD EPYC).", "pydefect, finite-size charge corrections, 12 runs: 2 to 3 s each on 4 vCPUs (AMD EPYC), summing to 34 s.", "Its runs, timed or not, include those on the perfect crystal, and the semilocal search for the defect's structures."]}}